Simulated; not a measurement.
{"formula": "SrCa(OH)2Cl2", "space_group": "P3m1", "property": "refractive index and optical absorption", "method": {"name": "r²SCAN by independent particles, moved to HSE06's gap, without excitons, local fields, phonons or spin–orbit coupling", "program": "dft", "known_error": "In our tests on 54 crystals with direct gaps over 1.2 eV, it missed the refractive index measured below the gap by 3% on average, while Abbe numbers were about a quarter too high, and absorption near the edge was often only half the measured."}, "notes": ["The onsets share the error of HSE06's gap. In our tests on 19 crystals other than halides to which it gave over 6 eV, HSE06 missed the measured gap, mostly an edge of absorption, by 0.65 eV on average, and was usually too narrow.", "The remaining notes are on the crystal's structure and ground state.", "The gap in r²SCAN is typically 20 to 30% too narrow, by our tests."], "values": {"refractive_index_at_long_wavelengths": 1.65, "electronic_permittivity": 2.73, "refractive_index_at_589_nm": 1.67, "birefringence_at_long_wavelengths": 0.006, "birefringence_at_589_nm": 0.008, "abbe_number": 52, "onset_of_direct_absorption_at_1_per_μm_eV": 6.71, "onset_above_band_gap_eV": 0.02, "onset_of_direct_absorption_at_10_per_μm_eV": 7.61, "direct_absorption_at_589_nm_per_μm": 0, "efficiency_of_an_ideal_solar_cell_0.5_μm_thick_by_direct_absorption_percent": 0.0}, "structure": {"cell": {"a": 4.013, "c": 9.857}, "sites": [["Sr", "1a", 0, 0, 0], ["Ca", "1b", "1/3", "2/3", 0.4997], ["O", "1c", "2/3", "1/3", 0.4401], ["O", "1c", "2/3", "1/3", 0.9263], ["H", "1c", "2/3", "1/3", 0.3421], ["H", "1c", "2/3", "1/3", 0.8283], ["Cl", "1a", 0, 0, 0.6783], ["Cl", "1b", "1/3", "2/3", 0.1946]], "relaxed_in": "r²SCAN", "starting_structure": "a calculated one from the Open Quantum Materials Database"}, "ground_state": {"method": "r²SCAN", "program": "dft", "energy_above_hull_meV_per_atom": 13, "magnetic_order": "none"}, "notes_on_the_results": {"notes": ["Every transition is moved up by 0.81 eV, which makes the least direct gap 6.69 eV, as in HSE06. That is also its band gap.", "The transition across r²SCAN's least direct gap, at Γ, is allowed: its Kane energy 2|p|²/m is 5.36 eV, as a mean over polarisations (8.0 across c and 0.00 along c). That is summed over the 2 transitions within about 0.03 eV of the lowest.", "Some polarisation reaches 1 per μm at 6.70 eV, and at 7.45 eV all of them do, a spread of 0.75 eV. By axis, it is first reached at 6.70 eV across c and 7.45 eV along c.", "Up to 14 eV, the mean ε₂, smoothed by 0.1 eV, has peaks of 4.7 at 9.6 eV and 2.8 at 12.0 eV."]}, "run_times": {"this_property": ["HSE06 single point with band energies (8 atoms, 50 k-points, bands at 5 k-points): 13 s on 16 vCPUs (Intel Xeon).", "r²SCAN single point with independent-particle optics (8 atoms, 144 k-points, 65 bands, k·p interpolation between the k-points): 22 s on 4 vCPUs (Intel Xeon).", "r²SCAN single point with independent-particle optics (8 atoms, 144 k-points, 1 k-point for the optics, 29 empty bands): 10 s on 4 vCPUs (Intel Xeon).", "Together these used 5.6 vCPU-minutes."]}}